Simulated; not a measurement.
{"formula": "RbLiHfF6", "space_group": "P-31c", "property": "relaxed structure and formation energy", "method": {"name": "r²SCAN", "program": "dft", "known_error": "On oxides and halides in our tests, it missed measured formation enthalpies by 0.07 eV per atom and volumes by 1% on average. Its competing phases and elements may have used any of our builds. Put on one zero, their energies agreed within 0.13 meV per atom in nine of ten, but about one magnetic run in fifty ended in another state."}, "notes": ["A learned potential took the relaxation's first steps, and DFT finished it. No distortion of lower symmetry was looked for, except any that an order of spins or orbitals brings, so the crystal may be unstable against one.", "The values with spin–orbit coupling rest on a further run, with no atom moved. All the others leave it out.", "The hull is built from a list of measured and predicted phases of these elements, in the same method. Most of those were relaxed by a learned potential and then loosely by DFT, which in a few left the potential's cell as it was.", "In our tests the cohesive energies of 22 transition metals missed by 0.4 eV per atom on average, and a compound carries its elements' errors in proportion.", "The formation energy is relative to bcc Rb, bcc Li, hcp Hf and F₂ molecules.", "Our list of phases has no other structure of this formula, so none was compared.", "The gap of a halide in r²SCAN is typically 25 to 35% too narrow, by our tests."], "structure": {"cell": {"a": 5.392, "c": 12.181}, "sites": [["Rb", "2b", 0, 0, 0], ["Li", "2c", "1/3", "2/3", 0.25], ["Hf", "2d", "2/3", "1/3", 0.25], ["F", "12i", 0.0053, 0.3859, 0.6574]], "relaxed_in": "r²SCAN", "before_relaxation": {"source": "a calculated one from the Alexandria database", "space_group": "P-31c", "cell": {"a": 5.502, "c": 12.132}, "sites": [["Rb", "2b", 0, 0, 0], ["Li", "2c", "1/3", "2/3", 0.25], ["Hf", "2d", "2/3", "1/3", 0.25], ["F", "12i", 0.0106, 0.3914, 0.6563]]}}, "values": {"formation_energy_eV_per_atom": -3.679, "energy_above_hull_meV_per_atom": 29, "cohesive_energy_eV_per_atom": 5.23, "band_gap_eV": 8.22, "gap_is_direct": true, "least_direct_gap_eV": 8.22, "density_g_per_cm3": 4.17, "volume_Å3_per_atom": 17.04, "magnetic_order": "none", "formation_energy_with_spin_orbit_eV_per_atom": -3.677, "band_gap_with_spin_orbit_eV": 8.21, "least_direct_gap_with_spin_orbit_eV": 8.21, "dimensions_of_bonding": 3, "is_polar": false, "nearest_neighbours_Å": {"Hf–F": 2.0, "Li–F": 2.04, "Rb–F": 2.82}, "neighbours": {"Rb": "6 F at 2.82 Å [RbF₆ octahedron, angles 79 to 101°]", "Li": "6 F at 2.04 Å [LiF₆ octahedron, angles 78 to 98°]", "Hf": "6 F at 2.00 Å [HfF₆ octahedron, angles 80 to 98°]", "F": "1 Hf at 2.00 Å, 1 Li at 2.04 Å and 1 Rb at 2.82 Å"}, "shortest_distances_of_other_pairs_Å": {"Li–Hf": 3.11}, "lowest_mixture_of_other_formulas": [{"formula": "RbHfF5", "space_group": "Cmce", "share_of_atoms": 0.389, "formation_energy_eV_per_atom": -3.859, "structure_is_from": "the Materials Project"}, {"formula": "Li4HfF8", "space_group": "Pnma", "share_of_atoms": 0.361, "formation_energy_eV_per_atom": -3.551, "structure_is_by_analogy": true}, {"formula": "Rb2HfF6", "space_group": "P-3m1", "share_of_atoms": 0.25, "formation_energy_eV_per_atom": -3.701, "structure_is_from": "the Materials Project"}], "energy_above_that_mixture_meV_per_atom": 29}, "notes_on_the_results": {"notes": ["Through its 6 F, Li shares edges with 3 Hf. Through its 6 F, Hf shares edges with 3 Li. That count leaves out Rb.", "No moments survive from a start with parallel spins.", "The band gap is direct, at Γ. The valence bands are as high at M, to within 0.01 eV."]}, "run_times": {"relaxation_and_ground_state": ["The learned potential PET-MAD, first guess at the structure, which DFT may not use (18 atoms): 14 s on 4 vCPUs (Intel Xeon).", "r²SCAN single point, 3 runs (18 atoms): from 10 s (32 k-points) to 20 s (48 k-points, spin-polarised) on 4 vCPUs (Intel Xeon), summing to 48 s.", "r²SCAN relaxation (18 atoms, 48 k-points, 5 steps): 21 s on 4 vCPUs (Intel Xeon).", "r²SCAN single point with band energies (18 atoms, 48 k-points, bands at 36 k-points): 9 s on 16 vCPUs (Intel Xeon).", "r²SCAN single point with band energies (18 atoms, 48 k-points, bands at 30 k-points): 20 s on 4 vCPUs (Intel Xeon).", "r²SCAN+SOC single point with band energies (18 atoms, 32 k-points, bands at 8 k-points): 14 s on 16 vCPUs (Intel Xeon).", "Together these used 13 vCPU-minutes."]}}